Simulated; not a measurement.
{"formula": "Rb2NaSbCl6", "space_group": "Fm-3m", "property": "Mössbauer parameters", "of": {"nucleus": "121Sb"}, "method": {"name": "r²SCAN+rVV10", "program": "dft", "known_error": "In our tests its isomer shifts missed 16 measured ones by 0.5 mm/s on average, and its quadrupole couplings missed 83 measured ones of various elements, three of them Sb's, by 10% in the median."}, "notes": ["The parameters are for atoms at rest. Velocities are for the γ ray of 37.13 keV.", "The isomer shift is against InSb, from the density at the nucleus by a straight line that is fitted to the measured shifts of 16 sites. In our tests that line put InSb itself at +0.47 mm/s, and not at zero. How well it ranks similar crystals hasn't been tested.", "The values leave out spin–orbit coupling.", "The remaining notes are on the crystal's structure and ground state.", "The gap of a halide in r²SCAN+rVV10 is typically 25 to 35% too narrow, by our tests."], "values": {"sites": {"Sb": {"isomer_shift_mm_per_s": -11.07, "quadrupole_coupling_mm_per_s": 0}}}, "structure": {"cell": {"a": 10.58}, "sites": [["Rb", "8c", 0.25, 0.25, 0.25], ["Na", "4a", 0, 0, 0], ["Sb", "4b", 0.5, 0.5, 0.5], ["Cl", "24e", 0.2517, 0, 0]], "relaxed_in": "r²SCAN+rVV10", "starting_structure": "a calculated one from the Materials Project"}, "ground_state": {"method": "r²SCAN+rVV10", "program": "dft", "energy_above_hull_meV_per_atom": 29, "magnetic_order": "none"}, "notes_on_the_results": {"notes": ["By Löwdin's projections, Sb's valence shell holds 1.96 s and 1.92 p electrons. These counts move charge from anions to cations, so they compare only between sites with like neighbours, and to about 0.03 electron. In a few test crystals an s electron was worth about −19 mm/s of shift, and a p electron +1.", "The remaining notes are on the crystal's structure and ground state.", "Another structure of this formula, one from Alexandria in space group P2_1/c, lies 19 meV per atom below the crystal."]}, "run_times": {"this_property": ["r²SCAN+rVV10 single point with electric field gradients (10 atoms, 5×5×5 k-mesh): 21 s on 4 vCPUs (Intel Xeon).", "r²SCAN+rVV10 single point (10 atoms, 5×5×5 k-mesh): 13 s on 4 vCPUs (Intel Xeon).", "Together these used 2.3 vCPU-minutes."]}}